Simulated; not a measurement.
{"formula": "Sr2YSbO6", "space_group": "P2_1/c", "property": "point defect", "of": {"defect": "Mn on Sb's site"}, "method": {"name": "r²SCAN supercell at one k-point, searched from several starting structures in PBEsol, relaxed in VASP, given its energies by single points in our DFT code, corrected for its size, and set against HSE06's band edges", "program": "VASP 6.6.1 for the supercells' structures, with our DFT code for their energies, our DFT code for the band edges and the permittivity, and pydefect 0.10.1 for the correction", "known_error": "Twenty-nine levels of Ti to Cu, nearly all in tetrahedral semiconductors, were 0.2 eV from measured ones on average, but both in gaps of over 3.5 eV were 0.8 too high; formation energies were 0.5 eV off for Schottky and Frenkel pairs, nearly all in halides, and a like calculation of neutral oxygen vacancies was 0.8 eV off. All those tests but the oxygen vacancies' had VASP's energies for the supercells, and not our DFT code's. The cells weren't relaxed again in our DFT code, which would usually change the energies only slightly. A capture's relaxation and emission peak are more sensitive to that."}, "notes": ["Charges from +2 to −4 were calculated, in a supercell of 80 atoms whose images lie 11.6 Å apart. There, at one mean-value k-point, away from Γ, VASP relaxed 45 defect structures with PBEsol, and then, with r²SCAN, the best at each charge that the defect held. A relaxation stops, often at its first step in the second functional, once it is predicted to gain under 4 meV more in the first or 8 meV in the second, and that gain is counted. One that runs out of steps may have up to 50 meV left. The size correction (after Kumagai and Oba) uses a static permittivity of 15.4 to 17.5 by axis.", "The remaining notes are on the crystal's structure and ground state.", "The gap in r²SCAN is typically 20 to 30% too narrow, by our tests."], "caution": "Some of these results are doubtful; see the notes after them.", "structure": {"cell": {"a": 5.814, "b": 5.865, "c": 10.07, "beta": 125.03}, "sites": [["Sr", "4e", 0.2583, 0.0328, 0.7505], ["Y", "2a", 0, 0, 0], ["Sb", "2d", 0.5, 0, 0.5], ["O", "4e", 0.1893, 0.0201, 0.2651], ["O", "4e", 0.2683, 0.7008, 0.039], ["O", "4e", 0.3438, 0.228, 0.0414]], "relaxed_in": "r²SCAN", "starting_structure": "a calculated one from the Materials Project"}, "values": {"host_band_gap_eV": 5.77, "stable_charges": [2, 1, 0, -1, -2, -3], "transition_levels": [{"charges": "+2/+1", "above_valence_band_eV": 0.03, "below_conduction_band_eV": 5.74}, {"charges": "+1/0", "above_valence_band_eV": 0.94, "below_conduction_band_eV": 4.83}, {"charges": "0/-1", "above_valence_band_eV": 1.26, "below_conduction_band_eV": 4.51}, {"charges": "-1/-2", "above_valence_band_eV": 4.3, "below_conduction_band_eV": 1.47}, {"charges": "-2/-3", "above_valence_band_eV": 5.0, "below_conduction_band_eV": 0.77}], "formation_energy_with_fermi_level_at_valence_band_top_eV": {"+2": 0.74, "+1": 0.77, "0": 1.71, "-1": 2.97, "-2": 7.27, "-3": 12.28, "-4": null}, "formation_energy_with_fermi_level_in_mid_gap_eV": 0.08, "growth_for_these_energies": {"favours_the_defect": "most", "chemical_potentials_from_elements_at_0_K_eV": {"Mn": -5.16, "Sb": -4.96}, "in_equilibrium_with": ["O₂ gas at 1000 K and 1 bar", "solid Y₂O₃ from the Materials Project", "solid Sr₂MnO₄ from the Materials Project"]}, "unpaired_electrons": {"+2": 0, "+1": null, "0": null, "-1": 3, "-2": 4, "-3": 5}, "capture_of_a_carrier": {"charge_before": -2, "captures": "hole", "zero_phonon_line_eV": 4.3, "relaxation_energy_eV": 1.25, "mean_phonon_energy_meV": 65, "huang_rhys_factor": 19.1, "classical_barrier_to_nonradiative_capture_eV": 1.86, "emission_peak_if_radiative_eV": 3.05, "emission_width_at_300_K_eV": 0.73}}, "ground_state": {"method": "r²SCAN", "program": "our DFT code", "energy_above_hull_meV_per_atom": 0, "magnetic_order": "none"}, "notes_on_the_results": {"notes": ["Aligned by the mean electrostatic potential, HSE06's valence-band top lies 0.80 eV below r²SCAN's, and its conduction-band bottom 0.23 eV above r²SCAN's, whose gap is 4.74 eV with the supercell's settings. These values leave out spin–orbit coupling, which hardly changes the ground state's gap. Unless it is said below, a deep level stays put while those edges move, so its depth changes by that edge's shift.", "The formation energies and levels are from single points in our DFT code with r²SCAN, at the same k-point, on the structures that VASP relaxed: the perfect cell's and the defect's at charges of +2, +1, 0, −1, −2, −3 and −4. The elements' energies are our DFT code's too, as the chemical potentials are. The structures, the spins, the orbitals that decide which states count and the relaxation that follows a capture are VASP's. So are r²SCAN's own gap and band edges above, and the energy by which the perfect crystal traps a carrier, which therefore compares only roughly with the energies here.", "At a charge of +2, it has 6 O at 1.83 Å, where Sb had 6 O at 1.99 Å. At a charge of +1, with three unpaired electrons and 59% of the atoms' spin on one Mn, it has 6 O at 1.86 to 1.90 Å, where Sb had 6 O at 1.99 Å. At a charge of 0, with four unpaired electrons and 73% of the atoms' spin on one Mn, it has 6 O at 1.92 Å, where Sb had 6 O at 1.99 Å. At a charge of −1, with three unpaired electrons and 98% of the atoms' spin on one Mn, it has 6 O at 1.94 Å, where Sb had 6 O at 1.99 Å. At a charge of −2, with four unpaired electrons and 95% of the atoms' spin on one Mn, it has 6 O at 1.96 to 2.15 Å, where Sb had 6 O at 1.99 Å.", "At a charge of −2 the defect can capture a hole from the valence-band top, which frees 4.30 eV. The atoms then move, by 2.6 amu^½ Å in mass-weighted distance, and give 1.25 eV to phonons, so the emission peaks at 3.05 eV. Of that relaxation, 0.39 eV is the correction for the cell's size, mostly for the ions' polarisation beyond it. The motion and its forces are only those within the cell. By the forces that set off that motion, the phonons' mean energy is 65 meV, and so the Huang–Rhys factor is 19. That makes the band 0.67 eV wide at half its height in the cold, and 0.73 eV at 300 K. The two states' parabolas cross 1.9 eV up, which is the classical barrier to capture without light. Any error in HSE06's gap passes into these energies. Stiff modes rule the phonons' mean energy, so the Huang–Rhys factor is a lower bound. This isn't the light of a transition within Mn's own d or f shells, which wasn't calculated. The hole is taken from its band's edge, though by this method it first traps itself in this crystal, by 0.66 eV, which would lower the zero-phonon line by as much. In our tests in GaN, this method's emission peaks were 0.15 to 0.9 eV too low.", "At a charge of −3 and −4 at least one starting structure didn't settle, or rearranged the whole cell, and is left out. Where Mn has a partly filled d or f shell, its levels are less sure, since r²SCAN misplaces such a shell. The spin isn't settled, since with five unpaired electrons the charge of +1 lies only about 0.03 eV higher than with three; and with two unpaired electrons the charge of 0 lies only about 0.10 eV higher than with four. That near the valence-band top, and at so high a charge, (+2/+1) may not lie in the gap at all, given the error of the correction for the cell's size.", "O₂ is taken as no richer than at 1000 K and 1 bar, and all else is at 0 K. With the Fermi level near enough to the conduction-band bottom its energy is below zero, so it would form until it had pushed the Fermi level back.", "The size correction reaches 1.9 eV, so the energy at a charge of −4 is less sure. The level (+2/+1) lies inside r²SCAN's own valence band, and would leave the gap if it moved with that edge to HSE06's. By this method, the last hole at a charge of +2 is bound hardly more deeply, if at all, than one that traps itself in the perfect crystal, which gains 0.66 eV with its self-interaction avoided. So it may belong or pass to the host, and that charge may not be stable. By this method, the last electron at a charge of −3 is bound hardly more deeply, if at all, than one that traps itself in the perfect crystal, which gains 0.75 eV with its self-interaction avoided. So it may belong or pass to the host, and that charge may not be stable. Its structure at a charge of −3 isn't described here, and may differ by bonds that are broken or made. Only the nearest neighbours are listed, so longer bonds may be left out. HSE06 often makes so wide a gap too narrow, by a few tenths of an eV or, in the widest, by over 2 eV, so levels may lie further from one edge or both than is given, and one just inside the true gap may be missed. The edges' error also passes into the formation energies of charged states, and of those with a shallow or localised carrier.", "At one or more charges, the potentials at the distant atoms, on which the correction for the supercell's size is aligned, disagree among themselves. So that correction is unusually uncertain there, and the values that it's likeliest to spoil aren't given.", "The remaining notes are on the crystal's structure and ground state.", "Learned potentials relaxed some other structures of this formula and put them higher, and DFT didn't calculate them, so one may still be lower."]}, "run_times": {"this_property": ["Our DFT code, r²SCAN single point (20 atoms, 36 k-points): 12 s on 4 vCPUs (AMD EPYC).", "Our DFT code, HSE06 single point with band energies (20 atoms, 24 k-points, bands at 4 k-points): 97 s on 16 vCPUs (AMD EPYC).", "Our DFT code, r²SCAN single point with band energies (20 atoms, 64 k-points, bands at 4 k-points): 16 s on 4 vCPUs (AMD EPYC).", "Our DFT code, r²SCAN DFPT Γ-point phonons, permittivity and Born charges with their ground state (20 atoms, 36 k-points, further k-points of its own for the field's response): 40 s on 16 vCPUs (AMD EPYC).", "pydefect, finite-size charge corrections, 44 runs: 1 to 4 s each on 4 vCPUs, summing to 1.7 min.", "Our DFT code, r²SCAN single point, 8 runs (80 atoms, 1 k-point): from 13 s to 3.3 min (spin-polarised, charged cell) on 4 vCPUs (Intel Xeon), summing to 16 min.", "Its runs, timed or not, include those on the perfect crystal, and any on an element, but not those behind its hull of competing phases."]}}